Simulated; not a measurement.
{"formula": "PbIr4S8", "space_group": "C2", "property": "Bader charges", "method": {"name": "r²SCAN, with Bader's analysis of the density", "program": "our DFT code", "known_error": "In our tests on over 100 crystals, our DFT code's and VASP's mean charges of an element differed by 0.01 e in the median, and by about 0.3 e at most, in perchlorates, where our DFT code's match a calculation with all the electrons."}, "notes": ["Sites are numbered by element in the order of the structure's list, and are given only where an element's atoms differ by 0.05 e or more.", "A Bader charge is not an oxidation state: in a salt it's usually smaller, and in an alloy it also counts how the atoms share the space.", "Our own script averages the atoms' charges, and gives any maximum of the density on a bond between two like atoms of a non-metal or metalloid to those atoms.", "The values leave out spin–orbit coupling.", "The remaining notes are on the crystal's structure and ground state.", "The crystal's structure is within 0.1 Å of space group C2/m.", "Without spin–orbit coupling, the gap in r²SCAN of a compound of Pb, Bi or Po can be far wider than the real one, as it is in PbTe and Bi₂Te₃."], "values": {"mean_charges_e": {"Pb": 1.01, "Ir": 0.61, "S": -0.43}, "charges_of_unlike_sites_e": {"S1": -0.49, "S2": -0.25, "S3": -0.49, "S4": -0.5}, "mean_basin_volumes_Å3": {"Pb": 25.3, "Ir": 15.6, "S": 18.5}}, "structure": {"cell": {"a": 15.302, "b": 3.587, "c": 10.597, "beta": 125.75}, "sites": [["Pb", "2a", 0, 0, 0], ["Ir", "4c", 0.1318, 0.5135, 0.4603], ["Ir", "4c", 0.1554, 0.0137, 0.8226], ["S", "4c", 0.0394, 0.5136, 0.7753], ["S", "4c", 0.0961, 0.0135, 0.5658], ["S", "4c", 0.1747, 0.0135, 0.3543], ["S", "4c", 0.2193, 0.0137, 0.0884]], "relaxed_in": "r²SCAN", "starting_structure": "a guess, made by putting other elements into another crystal's structure, and relaxing or resizing it with learned potentials"}, "ground_state": {"method": "r²SCAN", "program": "our DFT code", "energy_above_hull_meV_per_atom": 0, "magnetic_order": "none"}, "notes_on_the_results": {"notes": ["The remaining notes are on the crystal's structure and ground state.", "Spin–orbit coupling takes the ground state's density of states at the Fermi level from 0.00 to 0.11 per eV per atom."]}, "run_times": {"this_property": ["Our DFT code, r²SCAN single point with Bader charges (13 atoms, 400 k-points): 35 s on 16 vCPUs (Intel Xeon)."]}}